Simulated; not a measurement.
{"formula": "CrTeSe4", "space_group": "P2/m", "property": "magnetic moments under pressure", "method": {"name": "r²SCAN+rVV10, from cells of slightly less and more volume with the shape and atoms relaxed, at 0 K", "program": "dft", "known_error": "In our tests of r²SCAN on three strongly magnetic metals, the net moment's fall with pressure was within 12% of the measured one in two of them, but three times too small in YFe₂, and in 29 crystals whose d ln m/d ln V was 1 or more, another meta-GGA found no magnetic order in half, and typically differed by a factor of two in the rest."}, "notes": ["Its molecules, chains or layers are only weakly bound to one another, so the modulus, and any slope per GPa, is rough.", "The values leave out spin–orbit coupling.", "The remaining notes are on the crystal's structure and ground state.", "Without a U, r²SCAN+rVV10 can turn an insulating sulfide or selenide with moments into a metal, as r²SCAN did GaV₄S₈ in our tests, though most such metals had no gap in HSE06 either.", "r²SCAN+rVV10 can give a metal moments that are too large, or that the real one lacks, and can choose the wrong order."], "caution": "The crystal's structure or ground state is in some doubt; see the notes after the results.", "structure": {"cell": {"a": 5.856, "b": 3.732, "c": 6.569, "beta": 91.85}, "sites": [["Cr", "1a", 0, 0, 0], ["Te", "1f", 0, 0.5, 0.5], ["Se", "2m", 0.2635, 0, 0.3108], ["Se", "2n", 0.2446, 0.5, 0.8597]], "relaxed_in": "r²SCAN+rVV10", "starting_structure": "a calculated one from the Alexandria database"}, "values": {"log_moment_slope_with_log_volume": 0.44, "hydrostatic_bulk_modulus_GPa": 25.6}, "ground_state": {"method": "r²SCAN+rVV10", "program": "dft", "energy_above_hull_meV_per_atom": 13, "magnetic_order": "ferromagnetic", "kind_of_order_is_decided_in_this_method": false}, "notes_on_the_results": {"notes": ["With 2% less and more volume (steps of 0.02 in ln V), and the shape and atoms relaxed, in the same magnetic order, the pressure changes by +0.57 and −0.45 GPa, which is a bulk modulus of 25.6 GPa. Each 1% of volume changes a by 0.95%, b by 0.07% and c by −0.02%, and the angles too.", "The integral of the spin density's size, which is 0.67 μB per atom, changes by −1.10% when squeezed and by +0.67% when stretched, so d ln m/d ln V is 0.44. The net moment changes by +0.027 and −0.014 μB per formula unit.", "The remaining notes are on the crystal's structure and ground state.", "The magnetic order is undecided, since the lowest states are too close to rank with confidence."]}, "run_times": {"this_property": ["r²SCAN+rVV10 relaxation in a fixed cell, 7 runs (6 atoms, 660 k-points, spin-polarised): from 23 s (1 step) to 40 s (4 steps) on 16 vCPUs (AMD EPYC), summing to 4.0 min."]}}